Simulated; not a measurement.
{"formula": "C2H12N6O8S2Zn", "space_group": "I-42d", "property": "dielectric response", "method": {"name": "r²SCAN perturbation theory for the field, and r²SCAN+rVV10 finite displacements for the vibrations, at 0 K", "program": "dft", "known_error": "In our tests against measurements, in r²SCAN, electronic permittivities of main-group and closed-shell compounds were typically 4% too high (65 crystals), but no tested crystal was molecular or hydrogen-bonded."}, "notes": ["Harmonic stretches of bonds to H lie several per cent above the real ones.", "The indices and the reflectance, at normal incidence, hold well below the gap and above the vibrations, and the polarisability is by Clausius and Mossotti's relation. A single permittivity is a mean over directions, and the single index and the reflectance follow from the mean electronic permittivity. The principal indices are listed lowest first, and the birefringence is their spread.", "Tensors have x along a and y in the plane of a and b, and a Born tensor is that of the atom at its site's listed position, with a row for each direction of the field. An element's sites are numbered in the structure's order.", "The listed frequencies are harmonic, at Γ and transverse, with each degenerate set given once, and a negative one is imaginary. Stability away from Γ wasn't calculated.", "The remaining notes are on the crystal's structure and ground state.", "The gap in r²SCAN+rVV10 is typically 20 to 30% too narrow, by our tests."], "structure": {"cell": {"a": 9.433, "c": 14.039}, "sites": [["Zn", "4a", 0, 0, 0], ["C", "8d", 0.4871, 0.25, 0.125], ["O", "16e", 0.076, 0.6671, 0.1883], ["O", "16e", 0.1101, 0.1525, 0.1808], ["N", "8d", 0.628, 0.25, 0.125], ["N", "16e", 0.0829, 0.1781, 0.6916], ["H", "16e", 0.0285, 0.1356, 0.7467], ["H", "16e", 0.1897, 0.1802, 0.6937], ["H", "16e", 0.1821, 0.696, 0.5748], ["S", "8d", 0.0226, 0.25, 0.125]], "relaxed_in": "r²SCAN+rVV10", "starting_structure": "a calculated one from the Materials Project"}, "values": {"static_permittivity": null, "electronic_permittivity": 2.35, "ionic_permittivity": null, "refractive_index": 1.53, "principal_refractive_indices": [1.533, 1.533, 1.537], "birefringence": 0.004, "reflectance_below_the_gap": 0.044, "electronic_polarisability_Å3_per_formula_unit": 23.2, "static_permittivity_tensor": null, "electronic_permittivity_tensor": [[2.35, 0, 0], [0, 2.35, 0], [0, 0, 2.36]], "born_charges_e": [{"site": "Zn", "mean": 2.12, "tensor": [[2.14, 0.29, 0], [-0.29, 2.14, 0], [0, 0, 2.08]]}, {"site": "C", "mean": 1.74, "tensor": [[2.42, 0, 0], [0, 1.08, 1.01], [0, 1.0, 1.72]]}, {"site": "O1", "mean": -1.57, "tensor": [[-1.4, 0.3, -0.43], [0.32, -1.71, 0.69], [-0.47, 0.71, -1.61]]}, {"site": "O2", "mean": -1.43, "tensor": [[-1.35, 0.35, -0.42], [0.36, -1.48, 0.43], [-0.39, 0.47, -1.45]]}, {"site": "N1", "mean": -1.03, "tensor": [[-1.75, 0, 0], [0, -0.61, -0.05], [0, -0.04, -0.73]]}, {"site": "N2", "mean": -1.01, "tensor": [[-0.96, 0.27, -0.32], [0.25, -0.93, 0.42], [-0.35, 0.48, -1.13]]}, {"site": "H1", "mean": 0.47, "tensor": [[0.43, 0.05, -0.18], [0.14, 0.45, -0.09], [-0.25, -0.12, 0.52]]}, {"site": "H2", "mean": 0.41, "tensor": [[0.56, -0.01, 0.02], [-0.07, 0.37, 0.02], [0.1, 0.01, 0.32]]}, {"site": "H3", "mean": 0.46, "tensor": [[0.46, -0.12, -0.19], [-0.05, 0.39, 0.06], [-0.09, 0.03, 0.53]]}, {"site": "S", "mean": 3.57, "tensor": [[3.41, 0, 0], [0, 3.66, 0.37], [0, 0.16, 3.64]]}], "infrared_active_frequencies_cm-1": [-25, -22, 29, 43, 58, 67, 80, 81, 103, 109, 116, 121, 122, 123, 135, 142, 151, 151, 219, 275, 369, 387, 417, 417, 425, 430, 489, 490, 508, 515, 520, 538, 584, 586, 603, 613, 646, 683, 721, 725, 735, 738, 974, 987, 1005, 1030, 1034, 1045, 1114, 1129, 1137, 1145, 1191, 1208, 1550, 1572, 1584, 1643, 1670, 1681, 1697, 3497, 3499, 3502, 3532, 3637, 3637, 3645, 3649, 3654], "permittivity_that_each_adds": null, "other_optical_frequencies_cm-1": [-69, 59, 66, 68, 78, 85, 95, 104, 106, 107, 115, 129, 138, 146, 151, 186, 308, 334, 402, 409, 417, 430, 490, 502, 507, 509, 522, 524, 533, 580, 601, 619, 671, 675, 699, 718, 739, 752, 971, 979, 1025, 1029, 1033, 1112, 1122, 1125, 1128, 1141, 1154, 1208, 1543, 1566, 1574, 1632, 1657, 1666, 1672, 1699, 3499, 3503, 3505, 3532, 3548, 3639, 3646, 3647, 3655], "highest_polar_longitudinal_frequency_cm-1": 3664}, "ground_state": {"method": "r²SCAN+rVV10", "program": "dft", "energy_above_hull_meV_per_atom": 42, "magnetic_order": "none"}, "notes_on_the_results": {"notes": ["The static permittivity is too unsure to count as a result. A vibration at Γ is imaginary, at 69i cm⁻¹, so in r²SCAN+rVV10 the crystal would distort, unless zero-point motion or heat holds it. The ions' response holds only at a minimum. Moving the atoms along the vibration at 69i cm⁻¹ would lower the space group to I-4. From the electrons and the real vibrations alone, the static permittivity would be 5.00 in the plane of a and b and 6.25 along c, with a mean of 5.42. That leaves out a polar vibration that came out imaginary or at zero, so a real crystal's value may be far higher for a field along that vibration's dipole.", "The lowest optical vibration's kinetic energy is 46% O, 30% N and 18% H, and the highest one's 91% H.", "By site, the lowest vibration's kinetic energy is 44% O2, 20% N2 and 11% H2."]}, "run_times": {"this_property": ["r²SCAN+rVV10 finite-difference Γ-point phonons with their ground state (62 atoms, 16 k-points): 11 min on 16 vCPUs (Intel Xeon).", "r²SCAN DFPT permittivity and Born charges with their ground state (62 atoms, 16 k-points, further k-points of its own for the field's response): 35 s on 16 vCPUs (Intel Xeon).", "Together these used 3.0 vCPU-hours."]}}